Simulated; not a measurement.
{"formula": "CoAl2O4", "space_group": "Fd-3m", "property": "refractive index and optical absorption", "method": {"name": "r²SCAN+U by independent particles, moved to HSE06's gap, without excitons, local fields, phonons or spin–orbit coupling", "program": "dft", "known_error": "We have no test on magnets, and in our tests on 54 other crystals with direct gaps over 1.2 eV, it missed the refractive index measured below the gap by 3% on average."}, "notes": ["In a magnet one shift for all transitions is crude, and those within an ion's own shell, which colour many such crystals, are missing.", "The onsets share the error of HSE06's gap. In our tests on 44 magnetic insulators of 3d metals, HSE06 missed the measured gap, mostly an edge of absorption, by 0.7 eV on average, and was usually too wide.", "The remaining notes are on the crystal's structure and ground state.", "In our tests on oxides, the gap in r²SCAN with a U missed measured ones by 0.5 eV on average, and was about as often too wide as too narrow.", "r²SCAN+U can choose the wrong magnetic order, or give one to a crystal that really has none."], "values": {"refractive_index_at_long_wavelengths": 1.77, "electronic_permittivity": 3.13, "refractive_index_at_589_nm": 1.79, "abbe_number": 58, "onset_of_direct_absorption_at_1_per_μm_eV": 5.31, "onset_above_band_gap_eV": 0.21, "onset_of_direct_absorption_at_10_per_μm_eV": 5.56, "direct_absorption_at_589_nm_per_μm": 0, "efficiency_of_an_ideal_solar_cell_0.5_μm_thick_by_direct_absorption_percent": 0.0}, "measured": ["Measured: refractive index 1.74 (298 K, blue light).", "Measured: refractive index 1.74 (spinel, at 589 nm)."], "structure": {"origin_choice": 2, "cell": {"a": 8.107}, "sites": [["Co", "8a", 0.125, 0.125, 0.125], ["Al", "16d", 0.5, 0.5, 0.5], ["O", "32e", 0.2647, 0.2647, 0.2647]], "relaxed_in": "r²SCAN+U (U = 2.3 eV on Co)", "starting_structure": "a calculated one from the Materials Project"}, "ground_state": {"method": "r²SCAN+U", "program": "dft", "energy_above_hull_meV_per_atom": 0, "magnetic_order": "antiferromagnetic"}, "notes_on_the_results": {"notes": ["Every transition is moved up by 1.09 eV, which makes the least direct gap 5.19 eV, as in HSE06. The band gap in HSE06 is 5.10 eV, and without phonons nothing is absorbed between the two.", "The transition across r²SCAN+U's least direct gap, at X, is forbidden or nearly so: its Kane energy 2|p|²/m is under 0.01 eV. No transition at that point up to 3.0 eV higher has a mean Kane energy of 1 eV.", "Up to 12 eV, the mean ε₂, smoothed, has 5 peaks, of which the lowest in energy and the most prominent are 0.57 at 5.5 eV, 2.6 at 7.7 eV, 1.8 at 9.1 eV and 2.9 at 11.8 eV."]}, "run_times": {"this_property": ["HSE06 single point with band energies (14 atoms, 4×4×4 k-mesh, bands at 1 k-point, spin-polarised): 38 s on 16 vCPUs (Intel Xeon).", "r²SCAN+U single point with independent-particle optics, 2 runs (14 atoms, 7×7×7 k-mesh, spin-polarised): 36 s (1 k-point for the optics, 32 empty bands) and 4.1 min (44 empty bands) on 4 vCPUs (Intel Xeon).", "Together these used 29 vCPU-minutes."]}}